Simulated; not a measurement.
{"formula": "Ba2Au3InSb4", "space_group": "P-4m2", "property": "Bader charges", "method": {"name": "r²SCAN+rVV10, with Bader's analysis of the density", "program": "our DFT code", "known_error": "In our tests on over 100 crystals, our DFT code's and VASP's mean charges of an element differed by 0.01 e in the median, and by about 0.3 e at most, in perchlorates, where our DFT code's match a calculation with all the electrons."}, "notes": ["Sites are numbered by element in the order of the structure's list, and are given only where an element's atoms differ by 0.05 e or more.", "A Bader charge is not an oxidation state: in a salt it's usually smaller, and in an alloy it also counts how the atoms share the space.", "Our own script averages the atoms' charges, and gives any maximum of the density on a bond between two like atoms of a non-metal or metalloid to those atoms.", "Electrons between the atoms, as in an electride, count as an atom's unless the density has a maximum there.", "The values leave out spin–orbit coupling."], "structure": {"cell": {"a": 5.021, "c": 10.934}, "sites": [["Ba", "2g", 0, 0.5, 0.2529], ["Au", "1a", 0, 0, 0], ["Au", "2g", 0, 0.5, 0.6174], ["In", "1b", 0.5, 0.5, 0], ["Sb", "1c", 0.5, 0.5, 0.5], ["Sb", "1d", 0, 0, 0.5], ["Sb", "2g", 0, 0.5, 0.8663]], "relaxed_in": "r²SCAN+rVV10", "starting_structure": "a calculated one from the Alexandria database"}, "values": {"mean_charges_e": {"Ba": 1.35, "Au": -0.76, "In": 0.24, "Sb": -0.17}, "charges_of_unlike_sites_e": {"Au1": -0.71, "Au2": -0.78, "Sb1": 0.01, "Sb2": 0.02, "Sb3": -0.34}, "mean_basin_volumes_Å3": {"Ba": 27.8, "Au": 26.9, "In": 24.2, "Sb": 28.8}}, "ground_state": {"method": "r²SCAN+rVV10", "program": "our DFT code", "energy_above_hull_meV_per_atom": 64, "magnetic_order": "none"}, "run_times": {"this_property": ["Our DFT code, r²SCAN+rVV10 single point with Bader charges (10 atoms, 294 k-points): 43 s on 4 vCPUs (Intel Xeon)."]}}